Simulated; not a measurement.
{"formula": "Ti2Ni9Si", "space_group": "P4/mmm", "property": "relaxed structure and formation energy", "method": {"name": "r²SCAN", "program": "dft", "known_error": "On alloys and other crystals with few anions or none in our tests, it missed measured formation enthalpies by 0.05 eV per atom and volumes by 1.5% on average. Its competing phases and elements may have used any of our builds. Put on one zero, their energies agreed within 0.13 meV per atom in nine of ten, but about one magnetic run in fifty ended in another state."}, "notes": ["A learned potential took the relaxation's first steps, and DFT finished it. No distortion of lower symmetry was looked for, except any that an order of spins or orbitals brings, so the crystal may be unstable against one.", "The hull is built from a list of measured and predicted phases of these elements, in the same method. Most of those were relaxed by a learned potential and then loosely by DFT, which in a few left the potential's cell as it was.", "In our tests the cohesive energies of 22 transition metals missed by 0.4 eV per atom on average, and a compound carries its elements' errors in proportion.", "The states at the Fermi level are averaged over about 0.1 eV.", "A label such as Ni1 counts that element's sites, in the structure's order.", "The formation energy is relative to ω-Ti (lower in r²SCAN than its usual form), ferromagnetic fcc Ni and diamond Si.", "Our list of phases has no other structure of this formula, so none was compared."], "structure": {"cell": {"a": 3.548, "c": 10.534}, "sites": [["Ti", "2g", 0, 0, 0.3297], ["Ni", "1c", 0.5, 0.5, 0], ["Ni", "2e", 0, 0.5, 0.5], ["Ni", "2h", 0.5, 0.5, 0.3288], ["Ni", "4i", 0, 0.5, 0.1588], ["Si", "1a", 0, 0, 0]], "relaxed_in": "r²SCAN", "before_relaxation": {"source": "a calculated one from the Alexandria database", "space_group": "P4/mmm", "cell": {"a": 3.585, "c": 10.658}, "sites": [["Ti", "2g", 0, 0, 0.3297], ["Ni", "1c", 0.5, 0.5, 0], ["Ni", "2e", 0, 0.5, 0.5], ["Ni", "2h", 0.5, 0.5, 0.3292], ["Ni", "4i", 0, 0.5, 0.1593], ["Si", "1a", 0, 0, 0]]}}, "values": {"formation_energy_eV_per_atom": -0.451, "energy_above_hull_meV_per_atom": 5, "cohesive_energy_eV_per_atom": 5.11, "band_gap_eV": 0.0, "states_at_fermi_level_per_eV_per_atom": 0.17, "unenhanced_sommerfeld_coefficient_mJ_per_K2_per_mol_of_atoms": 0.4, "density_g_per_cm3": 8.17, "volume_Å3_per_atom": 11.05, "magnetic_order": "none", "dimensions_of_bonding": 3, "is_polar": false, "nearest_neighbours_Å": {"Ni–Ni": 2.44, "Ni–Si": 2.44, "Ti–Ni": 2.51}, "neighbours": {"Ti": "12 Ni (4 at 2.51, 4 at 2.52 and 4 at 2.53 Å) [cuboctahedron]", "Ni1": "8 Ni at 2.44 Å and 4 Si at 2.51 Å [cuboctahedron]", "Ni2": "8 Ni (4 at 2.51 and 4 at 2.53 Å) and 4 Ti at 2.52 Å [cuboctahedron]", "Ni3": "4 Ti at 2.51 Å and 8 Ni (4 at 2.52 and 4 at 2.53 Å) [cuboctahedron]", "Ni4": "8 Ni (2 at 2.44, 4 at 2.51 and 2 at 2.52 Å), 2 Si at 2.44 Å and 2 Ti at 2.53 Å [cuboctahedron]", "Si": "12 Ni (8 at 2.44 and 4 at 2.51 Å) [cuboctahedron]"}, "shortest_distances_of_other_pairs_Å": {"Ti–Si": 3.47, "Ti–Ti": 3.55, "Si–Si": 3.55}, "lowest_mixture_of_other_formulas": [{"formula": "TiNi3", "space_group": "P6_3/mmc", "share_of_atoms": 0.667, "formation_energy_eV_per_atom": -0.465, "structure_is_from": "the Materials Project"}, {"formula": "Ni3Si", "space_group": "Pm-3m", "share_of_atoms": 0.333, "formation_energy_eV_per_atom": -0.437, "structure_is_from": "the Materials Project"}], "energy_above_that_mixture_meV_per_atom": 5}, "notes_on_the_results": {"notes": ["The relaxed crystal is itself among the listed phases, one from Alexandria.", "No lower state came from starting with parallel or opposed spins."]}, "run_times": {"relaxation_and_ground_state": ["The learned potential PET-OMat, first guess at the structure, which DFT may not use (12 atoms): 8 s on 4 vCPUs (AMD EPYC).", "r²SCAN single point, 6 runs (12 atoms): from 10 s (256 k-points, light settings) to 21 s (726 k-points) on 4 vCPUs (AMD EPYC), summing to 97 s.", "r²SCAN single point, 4 runs (24 atoms, 128 k-points, spin-polarised, light settings): 11 to 21 s each on 16 vCPUs (AMD EPYC), summing to 61 s.", "r²SCAN relaxation (12 atoms, 288 k-points, 6 steps): 12 s on 16 vCPUs (AMD EPYC).", "r²SCAN single point with band energies (12 atoms, 324 k-points, bands at 164 k-points): 14 s on 16 vCPUs (AMD EPYC).", "Together these used 30 vCPU-minutes."]}}